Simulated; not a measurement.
{"formula": "ScNiRuAl", "space_group": "Pmmm", "property": "relaxed structure and formation energy", "method": {"name": "r²SCAN", "program": "dft", "known_error": "On alloys and other crystals with few anions or none in our tests, it missed measured formation enthalpies by 0.05 eV per atom and volumes by 1.5% on average. Its competing phases and elements may have used any of our builds. Put on one zero, their energies agreed within 0.13 meV per atom in nine of ten, but about one magnetic run in fifty ended in another state."}, "notes": ["A learned potential took the relaxation's first steps, and DFT finished it. No distortion of lower symmetry was looked for, except any that an order of spins or orbitals brings, so the crystal may be unstable against one.", "The hull is built from a list of measured and predicted phases of these elements, in the same method. Most of those were relaxed by a learned potential and then loosely by DFT, which in a few left the potential's cell as it was.", "In our tests the cohesive energies of 22 transition metals missed by 0.4 eV per atom on average, and a compound carries its elements' errors in proportion.", "The states at the Fermi level are averaged over about 0.1 eV.", "Our list of phases has no other structure of this formula, so none was compared."], "structure": {"cell": {"a": 3.169, "b": 4.23, "c": 4.222}, "sites": [["Sc", "1a", 0, 0, 0], ["Ni", "1f", 0.5, 0.5, 0], ["Ru", "1d", 0.5, 0, 0.5], ["Al", "1g", 0, 0.5, 0.5]], "relaxed_in": "r²SCAN", "before_relaxation": {"source": "a calculated one from the Alexandria database", "space_group": "Pmmm", "cell": {"a": 3.195, "b": 4.258, "c": 4.262}, "sites": [["Sc", "1a", 0, 0, 0], ["Ni", "1f", 0.5, 0.5, 0], ["Ru", "1d", 0.5, 0, 0.5], ["Al", "1g", 0, 0.5, 0.5]]}}, "values": {"formation_energy_eV_per_atom": -0.673, "energy_above_hull_meV_per_atom": 8, "cohesive_energy_eV_per_atom": 5.32, "band_gap_eV": 0.0, "states_at_fermi_level_per_eV_per_atom": 0.2, "unenhanced_sommerfeld_coefficient_mJ_per_K2_per_mol_of_atoms": 0.48, "density_g_per_cm3": 6.8, "volume_Å3_per_atom": 14.15, "magnetic_order": "none", "dimensions_of_bonding": 3, "is_polar": false, "nearest_neighbours_Å": {"Ni–Al": 2.64, "Sc–Ru": 2.64}, "neighbours": {"Sc": "4 Ru at 2.64 Å, 4 Ni at 2.64 Å, 4 Al at 2.99 Å and 2 Sc at 3.17 Å", "Ni": "4 Al at 2.64 Å, 4 Sc at 2.64 Å and 4 Ru at 2.99 Å", "Ru": "4 Sc at 2.64 Å, 4 Al at 2.64 Å, 4 Ni at 2.99 Å and 2 Ru at 3.17 Å", "Al": "4 Ni at 2.64 Å, 4 Ru at 2.64 Å and 4 Sc at 2.99 Å"}, "shortest_distances_of_other_pairs_Å": {"Ni–Ni": 3.17, "Al–Al": 3.17}, "lowest_mixture_of_other_formulas": [{"formula": "NiRuAl2", "space_group": "P4/mmm", "share_of_atoms": 0.5, "formation_energy_eV_per_atom": -0.778, "structure_is_from": "OQMD"}, {"formula": "Sc2NiRu", "space_group": "P4/mmm", "share_of_atoms": 0.5, "formation_energy_eV_per_atom": -0.584, "structure_is_from": "OQMD"}], "energy_above_that_mixture_meV_per_atom": 8}, "notes_on_the_results": {"notes": ["The formation energy is relative to hcp Sc (ferromagnetic in r²SCAN, unlike the real metal; the moments lower that metal by about 40 meV per Sc atom), ferromagnetic fcc Ni, hcp Ru and fcc Al.", "No lower state came from starting with parallel spins.", "Its electrons could fill whole bands, but these overlap the next by at least 0.73 eV."]}, "run_times": {"relaxation_and_ground_state": ["The learned potential PET-OMat, first guess at the structure, which DFT may not use (4 atoms): 8 s on 4 vCPUs (AMD EPYC).", "r²SCAN single point, 4 runs (4 atoms): from 6 s (160 k-points, spin-polarised) to 10 s (588 k-points, spin-polarised, light settings) on 4 vCPUs (AMD EPYC), summing to 30 s.", "r²SCAN relaxation (4 atoms, 686 k-points, 7 steps): 17 s on 4 vCPUs (AMD EPYC).", "r²SCAN relaxation (4 atoms, 3,630 k-points, 5 steps): 15 s on 16 vCPUs (AMD EPYC).", "r²SCAN single point with band energies (4 atoms, 756 k-points, bands at 570 k-points): 13 s on 4 vCPUs (AMD EPYC).", "Together these used 8.5 vCPU-minutes."]}}